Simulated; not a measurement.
{"material": "amorphous SiO₂/largely crystalline HfO₂ with an oxide layer of 75% Lu and 25% Al", "family": "dipole layers between amorphous silica and largely crystalline hafnia", "design": {"dopant": "Al", "codopant": "Lu", "share": 75}, "added_cations_1e14_per_cm2": {"Al": 1.81, "Lu": 5.44}, "method": "Learned potentials made this structure. NEP89 quenched the two films, and PET-MAD relaxed them, and then, with every mass set to 25 u, melted the middle of the stack at 5000 K, held it at 3200 K for 4.5 ps, cooled it to 1400 K in 9 ps and then to 100 K, and relaxed it. r²SCAN at 500 eV (PAW, Γ point, dipole correction) then relaxed it for up to 12 steps, towards 0.12 eV/Å. Atoms tagged 0 stayed where the potentials put them, and those tagged 2 moved as one body. The undoped stacks' and crystalline oxides' values were calculated beforehand in the DFT code, with the same PAW files. A threshold shift is the vacuum step of a blank, which is the same stack with a layer of HfO₂, less this stack's.", "check_against_measurements": "This method missed its check: for six elements, differences between mean shifts were 0.32 V off, where 0.25 was allowed and predicting no change gives 0.44. That supports a large change's direction, and not its size. The other quantities are unchecked. Measured with Al alone, in other stacks: +40 mV for each 10¹⁴/cm² (Suarez-Segovia et al., IEEE Electron Device Letters), and +0.12 V for 0.56 nm of its oxide (Zheng et al., IEEE Transactions on Electron Devices, 2022). No measured shift was compared for Lu.", "limits": "There is no silicon channel, gate metal or fixed charge, and the layer was put at the interface by hand. The potentials have no explicit long-range electrostatics. PET-MAD's energies favour large dipoles more than r²SCAN's do, so it probably exaggerates differences between layers. The slab's free faces can set its gap. The melt's height is fixed by an assumed volume for each oxide, which the added thickness mostly repeats.", "note": "This is one small glass. Its step scatters from glass to glass by 0.6 to 1.2 V, depending on the layer, so only the mean of many is a prediction. A state's shares are as the DFT code divides it among the atoms, and another division would give other shares.", "zero_of_the_shifts": "The blank only adds HfO₂ to HfO₂, which should shift nothing, yet its vacuum step lies 0.26 ± 0.05 V from that of the stack with no layer, for an unknown cause. So the zero of these shifts is unsure by about that much, and those from the blank were mostly more negative than the measured ones. This layer's mean shift is negative from the blank and positive from the stack with no layer, so the calculation doesn't show which way it moves a threshold.", "threshold_shift_of_all_cells_V": {"mean": -0.116, "standard_error": 0.075, "cells": 128, "mean_from_the_stack_with_no_layer": 0.149}, "r2SCAN": {"vacuum_step_hafnia_less_silica_eV": -1.412, "slab_gap_eV": 4.021, "highest_filled_state_shares": {"O": 0.91, "Si": 0.0, "Hf": 0.04, "Lu": 0.05, "Al": 0.0}, "lowest_empty_state_shares": {"O": 0.46, "Si": 0.0, "Hf": 0.43, "Lu": 0.09, "Al": 0.01}, "threshold_shift_V": -0.159, "largest_force_left_eV_per_angstrom": 0.107, "dopants": {"Al": {"effective_coordination_number": 4.15, "oxygen_bond_angstrom": 1.792, "share_of_its_oxygens_on_Si": 0.11, "share_of_its_oxygens_on_Hf": 0.89}, "Lu": {"effective_coordination_number": 4.23, "oxygen_bond_angstrom": 2.15, "share_of_its_oxygens_on_Si": 0.52, "share_of_its_oxygens_on_Hf": 0.7}}, "Si_O_Si_bridges": 41, "oxygens_on_one_Si": 15, "O_O_bonds": 0}, "structure_from_the_learned_potentials": {"cell_angstrom": [10.5, 10.5, 29.0], "elements": "O Si Si O O Si Si O O Si O O O O O O Si Si O O O O O Si O O O O O Si O O Si Si Si O O O O O Si O Si O O Si O Si O O O O O O Si Si Si O Si O Si O O O O O Si Si Si O O O O O O O Hf O O Hf Hf O Hf O Hf O O Hf O O O Hf O O Hf O Hf O O Hf O O O O Hf O O O Hf Hf O O O Hf O Hf O Hf O O O Hf O Hf O Hf O O O Hf O O Hf O O Hf O Hf O O O Hf O O O O Lu O O O Al Lu O Lu Lu O Al O Lu O O O O Lu", "tags": "01110110100100100000110011110000010110001101001101000110001101001101100012212112121121211212222111121122221221122221211121122112121112212211212211111111111111111111", "positions_angstrom": [[3.617, 1.126, 7.48], [10.205, 0.699, 11.831], [8.08, 1.223, 16.283], [7.272, 0.59, 9.554], [2.63, 7.328, 5.653], [2.978, 4.786, 12.606], [3.426, 1.753, 11.42], [6.095, 4.151, 5.89], [1.409, 4.962, 13.153], [1.507, 3.139, 6.276], [9.418, 0.23, 6.107], [2.006, 8.235, 10.149], [2.141, 4.634, 6.037], [0.182, 6.115, 6.099], [6.377, 2.792, 10.132], [10.441, 2.784, 5.944], [6.279, 2.517, 6.08], [1.749, 6.162, 6.429], [7.219, 9.412, 6.958], [8.988, 1.961, 8.03], [4.772, 1.093, 10.767], [7.206, 1.605, 14.996], [2.459, 2.173, 5.379], [8.832, 9.543, 7.06], [3.232, 3.352, 11.855], [5.174, 7.67, 11.274], [3.916, 4.916, 13.878], [1.366, 8.116, 12.882], [9.32, 8.074, 6.663], [2.61, 7.685, 8.749], [4.846, 8.746, 6.42], [6.202, 2.205, 7.679], [6.778, 5.261, 6.881], [6.419, 8.406, 10.54], [9.443, 6.507, 7.035], [9.56, 1.415, 10.507], [9.271, 0.474, 13.127], [1.699, 2.822, 7.871], [9.465, 6.393, 8.666], [7.808, 2.2, 5.628], [1.562, 8.684, 14.394], [3.122, 5.96, 11.48], [3.26, 8.761, 6.196], [7.776, 7.469, 10.549], [5.09, 1.649, 5.364], [9.194, 1.832, 6.405], [2.574, 1.741, 9.989], [0.907, 8.327, 11.337], [9.324, 9.931, 8.558], [5.48, 5.172, 10.789], [3.969, 6.852, 9.062], [2.619, 8.9, 7.674], [6.53, 4.688, 8.38], [8.869, 5.024, 11.004], [6.387, 1.097, 10.841], [3.077, 2.262, 8.507], [6.088, 8.315, 7.326], [6.265, 6.781, 6.836], [9.056, 6.516, 10.259], [0.349, 9.843, 11.284], [3.602, 1.123, 5.849], [0.596, 1.915, 12.47], [8.343, 5.433, 6.536], [1.749, 6.509, 8.037], [1.521, 2.375, 15.174], [8.256, 8.502, 13.879], [5.746, 3.326, 8.757], [8.796, 0.852, 9.178], [4.444, 6.374, 10.603], [5.972, 8.356, 8.959], [3.092, 10.142, 5.346], [4.138, 3.494, 8.607], [7.26, 1.006, 17.627], [0.267, 7.864, 21.63], [0.316, 9.615, 23.585], [5.907, 4.333, 16.112], [1.681, 9.613, 22.11], [0.521, 7.939, 15.445], [9.128, 2.535, 16.283], [6.93, 2.606, 22.129], [7.66, 7.717, 19.096], [5.519, 0.861, 21.64], [4.601, 8.286, 16.143], [8.673, 8.249, 17.352], [9.522, 4.357, 23.221], [6.304, 9.317, 15.529], [8.374, 9.611, 23.65], [8.434, 4.31, 19.575], [1.304, 0.375, 17.651], [8.041, 4.356, 21.842], [6.788, 4.534, 13.791], [6.93, 6.107, 22.128], [3.117, 9.611, 23.645], [8.376, 6.111, 23.65], [1.681, 2.612, 22.108], [6.321, 7.338, 17.657], [0.604, 1.1, 19.487], [1.218, 10.272, 14.614], [4.074, 4.805, 18.837], [6.933, 9.608, 22.124], [9.543, 10.341, 18.875], [1.911, 2.551, 19.99], [5.56, 2.607, 23.601], [5.515, 4.356, 21.642], [1.68, 6.113, 22.11], [2.796, 7.864, 21.826], [6.848, 5.89, 19.83], [8.045, 7.858, 21.837], [9.52, 7.859, 23.22], [2.629, 6.344, 18.131], [7.723, 4.474, 17.775], [5.516, 7.852, 21.642], [8.375, 2.606, 23.654], [9.522, 0.86, 23.219], [5.561, 6.105, 23.601], [7.899, 4.041, 15.468], [0.265, 4.362, 21.629], [3.151, 10.215, 18.358], [8.798, 5.823, 15.508], [9.267, 0.134, 15.912], [0.317, 2.612, 23.586], [10.393, 9.311, 17.168], [4.214, 1.207, 18.952], [4.263, 4.36, 23.223], [5.56, 9.609, 23.591], [10.336, 1.685, 14.624], [1.396, 5.5, 16.919], [2.799, 0.861, 21.824], [3.833, 10.284, 16.436], [4.264, 7.86, 23.223], [0.835, 7.985, 18.323], [5.867, 6.91, 14.95], [7.868, 0.934, 19.456], [2.794, 4.365, 21.826], [0.316, 6.111, 23.587], [5.719, 5.4, 17.837], [0.27, 0.866, 21.628], [4.265, 0.859, 23.221], [7.184, 9.528, 19.935], [9.271, 6.419, 19.581], [8.047, 0.859, 21.834], [7.636, 7.759, 15.476], [3.118, 2.612, 23.637], [3.118, 6.114, 23.642], [6.95, 2.767, 20.002], [6.987, 1.737, 12.208], [4.066, 2.988, 19.955], [1.684, 6.181, 19.988], [3.244, 0.94, 12.788], [3.082, 8.329, 14.817], [0.307, 7.243, 19.822], [10.445, 3.898, 12.134], [1.775, 9.978, 20.005], [2.975, 0.953, 14.838], [7.238, 10.356, 13.568], [6.575, 9.794, 11.432], [5.378, 5.259, 14.668], [10.322, 7.163, 11.044], [0.448, 5.722, 15.164], [9.53, 3.594, 13.976], [3.614, 8.249, 18.082], [4.164, 6.244, 16.728], [9.417, 2.442, 19.487], [6.941, 4.078, 11.733]]}, "structure_after_r2SCAN": {"cell_angstrom": [10.5, 10.5, 29.0], "elements": "O Si Si O O Si Si O O Si O O O O O O Si Si O O O O O Si O O O O O Si O O Si Si Si O O O O O Si O Si O O Si O Si O O O O O O Si Si Si O Si O Si O O O O O Si Si Si O O O O O O O Hf O O Hf Hf O Hf O Hf O O Hf O O O Hf O O Hf O Hf O O Hf O O O O Hf O O O Hf Hf O O O Hf O Hf O Hf O O O Hf O Hf O Hf O O O Hf O O Hf O O Hf O Hf O O O Hf O O O O Lu O O O Al Lu O Lu Lu O Al O Lu O O O O Lu", "tags": "01110110100100100000110011110000010110001101001101000110001101001101100012212112121121211212222111121122221221122221211121122112121112212211212211111111111111111111", "positions_angstrom": [[3.617, 1.126, 7.48], [10.305, 0.69, 11.692], [8.263, 1.236, 16.086], [7.268, 0.568, 9.519], [2.63, 7.328, 5.653], [3.064, 4.676, 12.533], [3.455, 1.644, 11.398], [6.095, 4.151, 5.89], [1.463, 4.785, 12.964], [1.507, 3.139, 6.276], [9.418, 0.23, 6.107], [2.023, 8.235, 10.118], [2.141, 4.634, 6.037], [0.182, 6.115, 6.099], [6.311, 2.733, 10.13], [10.441, 2.784, 5.944], [6.279, 2.517, 6.08], [1.749, 6.162, 6.429], [7.219, 9.412, 6.958], [8.988, 1.961, 8.03], [4.764, 0.941, 10.733], [7.402, 1.675, 14.807], [2.459, 2.173, 5.379], [8.832, 9.543, 7.06], [3.467, 3.232, 11.876], [5.162, 7.642, 11.27], [3.894, 4.932, 13.855], [1.537, 8.103, 12.711], [9.32, 8.074, 6.663], [2.61, 7.685, 8.749], [4.846, 8.746, 6.42], [6.202, 2.205, 7.679], [6.778, 5.261, 6.881], [6.412, 8.362, 10.531], [9.443, 6.507, 7.035], [9.574, 1.453, 10.448], [9.405, 0.472, 12.999], [1.699, 2.822, 7.871], [9.465, 6.393, 8.666], [7.808, 2.2, 5.628], [1.797, 8.443, 14.253], [3.155, 5.831, 11.385], [3.26, 8.761, 6.196], [7.775, 7.447, 10.538], [5.09, 1.649, 5.364], [9.194, 1.832, 6.405], [2.578, 1.738, 9.986], [0.907, 8.303, 11.257], [9.324, 9.931, 8.558], [5.547, 5.169, 10.719], [3.969, 6.852, 9.062], [2.619, 8.9, 7.674], [6.53, 4.688, 8.38], [8.858, 5.0, 10.92], [6.374, 1.039, 10.804], [3.077, 2.262, 8.507], [6.088, 8.315, 7.326], [6.265, 6.781, 6.836], [9.046, 6.504, 10.241], [0.334, 9.804, 11.134], [3.602, 1.123, 5.849], [0.738, 1.886, 12.288], [8.343, 5.433, 6.536], [1.749, 6.509, 8.037], [1.559, 2.353, 14.99], [8.53, 8.466, 13.613], [5.746, 3.326, 8.757], [8.783, 0.845, 9.154], [4.474, 6.337, 10.565], [5.972, 8.356, 8.959], [3.092, 10.142, 5.346], [4.138, 3.494, 8.607], [7.421, 0.989, 17.398], [0.551, 7.848, 21.245], [0.6, 9.6, 23.2], [6.043, 4.211, 16.035], [1.966, 9.598, 21.725], [0.728, 7.626, 15.189], [9.292, 2.57, 16.097], [7.214, 2.591, 21.743], [8.016, 7.722, 18.711], [5.803, 0.846, 21.255], [4.92, 8.214, 15.861], [8.99, 8.237, 16.974], [9.806, 4.342, 22.835], [6.592, 9.267, 15.268], [8.658, 9.595, 23.265], [8.793, 4.275, 19.254], [1.677, 0.366, 17.287], [8.326, 4.341, 21.456], [6.695, 4.458, 13.705], [7.214, 6.092, 21.743], [3.401, 9.596, 23.259], [8.66, 6.095, 23.265], [1.965, 2.597, 21.722], [6.626, 7.298, 17.333], [0.923, 1.079, 19.078], [1.363, 9.962, 14.744], [4.339, 4.776, 18.57], [7.218, 9.593, 21.738], [9.856, 10.373, 18.457], [2.21, 2.536, 19.618], [5.844, 2.591, 23.215], [5.799, 4.341, 21.257], [1.964, 6.098, 21.724], [3.08, 7.848, 21.441], [7.173, 5.9, 19.51], [8.329, 7.843, 21.451], [9.804, 7.844, 22.835], [2.938, 6.226, 17.794], [7.998, 4.485, 17.493], [5.8, 7.837, 21.256], [8.659, 2.591, 23.268], [9.806, 0.845, 22.834], [5.845, 6.09, 23.216], [7.931, 3.965, 15.236], [0.549, 4.346, 21.243], [3.45, 10.085, 18.062], [8.94, 5.72, 15.212], [9.432, 0.172, 15.657], [0.602, 2.597, 23.2], [10.731, 9.302, 16.676], [4.484, 1.112, 18.604], [4.548, 4.345, 22.837], [5.844, 9.594, 23.206], [10.354, 1.771, 14.388], [1.652, 5.336, 16.695], [3.083, 0.846, 21.439], [4.132, 10.166, 16.149], [4.548, 7.844, 22.837], [1.146, 8.033, 17.926], [6.119, 6.858, 14.664], [8.224, 0.906, 19.144], [3.079, 4.35, 21.441], [0.6, 6.095, 23.201], [6.046, 5.379, 17.681], [0.554, 0.851, 21.243], [4.549, 0.844, 22.835], [7.531, 9.505, 19.575], [9.607, 6.425, 19.194], [8.331, 0.844, 21.448], [7.927, 7.637, 15.168], [3.402, 2.596, 23.252], [3.402, 6.098, 23.256], [7.292, 2.763, 19.643], [7.001, 1.666, 12.157], [4.348, 2.89, 19.605], [1.976, 6.185, 19.617], [3.192, 0.786, 12.728], [3.322, 8.12, 14.617], [0.631, 7.276, 19.416], [10.509, 3.836, 11.815], [2.041, 9.928, 19.644], [3.0, 0.87, 14.788], [7.392, 10.297, 13.45], [6.607, 9.749, 11.398], [5.33, 5.271, 14.733], [10.331, 7.124, 11.02], [0.588, 5.454, 14.969], [9.543, 3.54, 13.657], [3.956, 8.12, 17.792], [4.482, 6.117, 16.357], [9.763, 2.446, 19.139], [6.965, 4.027, 11.698]]}, "run_times": ["melt and quench of 2 cells with the learned potential PET-MAD, 64 runs (164 atoms): 2,341 to 5,345 s each on 4 vCPUs (AMD EPYC, Intel Xeon).", "r²SCAN relaxation, 128 runs (164 atoms): 129 to 1,800 s each on 16 vCPUs (AMD EPYC, Intel Xeon).", "HSE06 single point, 4 runs (164 atoms): 453 to 1,175 s each on 16 vCPUs (AMD EPYC, Intel Xeon)."]}